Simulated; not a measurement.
{"formula": "Mn4PdS8", "space_group": "C2/m", "property": "orbital make-up of the electronic states", "method": {"name": "r²SCAN, with Löwdin's projections of the states", "program": "our DFT code", "known_error": "In our tests on 61 crystals, our DFT code and VASP agreed within 0.05 eV on a centre and 1 point on a share nine times in ten, but another choice of orbitals often changes a share by 10 to 60% of itself, and typically moves a centre by 0.1 eV, or by 0.3 for an early metal's d and 0.7 for a metal's p."}, "notes": ["Our DFT code projects the states on free atoms' orbitals, made orthogonal by Löwdin's method, and our own script averages over energy, so counts and shares are approximate.", "A shell's centre is the mean energy of the middle 80% of its filled states, over all its element's atoms, and its marks are the means around their 10% and 90% points. Its count includes its share of the bonds, so a formally empty shell has one too.", "Energies are from the Fermi level, and states are counted down to −12 eV, or −17 for S 3p. A shell may have gaps between its marks, so its centre is a mean and needn't be a level. Weight in a distant band can pull a mark far out, and the centre too.", "Densities of states are of both spins, and are converged to about 5%, except beside narrow peaks and in dips. Those at the Fermi level are averaged over about 0.1 eV, so beside a steep edge they take in its tail.", "The rest of the states lies in shells that aren't named, such as most elements' outer s, or in no orbital, as between the atoms. Most metals' empty p shells aren't projected on, so their neighbours' counts and shares take in part of that weight.", "The remaining notes are on the crystal's structure and ground state.", "Without a U, r²SCAN can turn an insulating sulfide or selenide with moments into a metal, as r²SCAN did GaV₄S₈ in our tests, though most such metals had no gap in HSE06 either.", "r²SCAN can give a metal moments that are too large, or that the real one lacks, and can choose the wrong order."], "caution": "The crystal's structure or ground state is in some doubt; see the notes after the results.", "values": {"filled_shells": {"Mn 3d": {"electrons_per_atom": 5.3, "centre_eV": -3.73, "lower_mark_eV": -5.4, "upper_mark_eV": -1.8}, "Pd 4d": {"electrons_per_atom": 8.9, "centre_eV": -3.33, "lower_mark_eV": -5.7, "upper_mark_eV": -1.2}, "S 3p": {"electrons_per_atom": 4.6, "centre_eV": -3.78, "lower_mark_eV": -6.0, "upper_mark_eV": -1.4}}, "states_at_the_fermi_level_per_eV_per_atom": 0.31, "mean_states_per_eV_per_atom_in_ranges_from_the_fermi_level": {"−1.5 to 0 eV": 0.35, "−0.3 to 0 eV": 0.3, "0 to 0.3 eV": 0.32, "0 to 1.5 eV": 0.62}, "shares_at_the_fermi_level_percent": {"S 3p": 50, "Mn 3d": 31, "Pd 4d": 12, "the rest": 7}, "states_at_the_fermi_level_per_eV_per_atom_of_its_element": {"Mn 3d": 0.31, "Pd 4d": 0.5, "S 3p": 0.25}}, "structure": {"cell": {"a": 11.905, "b": 6.811, "c": 8.158, "beta": 135.38}, "sites": [["Mn", "4g", 0, 0.2703, 0], ["Mn", "4i", 0.2663, 0, 0.0207], ["Pd", "2c", 0, 0, 0.5], ["S", "4i", 0.0127, 0, 0.2018], ["S", "4i", 0.4619, 0, 0.7503], ["S", "8j", 0.2153, 0.2436, 0.7635]], "relaxed_in": "r²SCAN", "starting_structure": "a calculated one from the Alexandria database"}, "ground_state": {"method": "r²SCAN", "program": "our DFT code", "energy_above_hull_meV_per_atom": 39, "magnetic_order": "antiferromagnetic"}, "notes_on_the_results": {"notes": ["Within 1.5 eV of the Fermi level the density of states, per eV and atom and averaged over about 0.1 eV, is highest (1.14) at the upper end of that range. Within 1.5 eV of the Fermi level it is lowest (0.18) at −1.00 eV.", "The remaining notes are on the crystal's structure and ground state.", "In its magnetic order, a distortion strains the crystal by up to 0.4% and shifts atoms by up to 0.02 Å, which is averaged out in the structure that is given."]}, "run_times": {"this_property": ["Our DFT code, r²SCAN single point with density of states (26 atoms, 144 k-points, 700-point k-mesh for the density of states, spin-polarised): 3.2 min on 16 vCPUs (AMD EPYC)."]}}